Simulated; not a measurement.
{"fragment": "CH2CHCH2", "formula": "C3H5", "face": "θ-CuAl₂(001)", "about": "Part of a network of reactions for the thermal atomic layer deposition of CuAl2 on itself. The slab was cut from the crystal at rev-vdW-DF2's lattice (a = 6.044, c = 4.870 Å), and is 7.1 Å thick, with its lowest 55% of atoms held and Al outermost. In rev-vdW-DF2 it had the lowest surface energy of 29 endings of 9 low-index faces that aren't polar, each in its smallest cell, at chemical potentials midway between those of the film's equilibria with its two neighbouring solids. In rev-vdW-DF2's tests of this slab with Cl, CO and an adatom, a finer k-mesh than the energies' moved an energy of adsorption by up to 0.07 eV (5.8%), a wider cell (where the site was the same) by 0.02 eV (1.8%), and more held layers by 0.10 eV (8.0%), where the percentages are of those energies' mean size. The film is taken to be this form of the crystal, though it may grow in another, or be amorphous.", "method": "Plane-wave PAW DFT. rev-vdW-DF2 made the structures and vibrations, from starts that learned potentials proposed, and r²SCAN+rVV10, optB88-vdW and RPBE are single points on those structures. optB88-vdW is close kin to rev-vdW-DF2, so their agreement shows little, and RPBE has no dispersion, so it binds large fragments too weakly. A star marks what is adsorbed. Each fragment is alone in its cell on a clean face, where a film that grows is crowded and rough. Energies are electronic, with no zero-point energy unless they say so. The slab is Al64Cu24, with its lowest 48 atoms held, in a cell of 1.46 nm² by 22.5 Å, with a dipole correction. Its k-mesh is 3×3 for structures and 3×3 for energies, which are extrapolated from a Gaussian smearing of 0.2 eV. Each energy had a search for lower electronic states. rev-vdW-DF2's also tested for a magnet, and the other methods have spin only where it found one. Free molecules and solids were relaxed in rev-vdW-DF2 too, in cells and meshes of their own, and each method has one cutoff for them and the slab. Atoms count as bonded within 1.22 times the sum of their covalent radii plus 0.1 Å, and hollows of different stacking aren't told apart. Wavenumbers are with the slab held still, so by the reduced mass the stretch of a bond to one of its atoms is too low, by up to about half where that atom is much the lighter.", "search": "The learned potential PET-MAD relaxed 112 starts, which were made by docking it at random sites. It then tried 64 changes to the lowest. Another learned potential relaxed 144 more starts. DFT relaxed 2 of the proposed structures.", "known_errors": ["Against 9 binding energies of H, O and small molecules on Ru, Rh and Ir, derived from measurements, the mean absolute error was 0.33 eV (29% of the mean size) in rev-vdW-DF2, 0.49 (43%) in r²SCAN+rVV10, 0.33 (29%) in optB88-vdW and 0.29 (25%) in RPBE. In rev-vdW-DF2, all of them were too strong. RPBE's error is mostly that of NH₃ and two alkanes, which it binds too weakly or not at all. In rev-vdW-DF2, 7 differences between them of over 0.2 eV (0.61 on average) were 25% off, and 100% had the right sign. So rev-vdW-DF2 missed our pass mark (0.2 eV and 25%, with differences under 50% off and 85% right in sign). Trends between faces are barely tested. No measured case had a halogen, a precursor or a large ligand, or was on Mo or a compound.", "A random 75 early fragments were searched again, about three times as hard and from another seed. In rev-vdW-DF2 that found a state over 0.1 eV lower (3% of a mean formation energy) in 6 of them, by at most 0.8 eV. The larger ones among them had had about 50 to 65 starts on PET-MAD, where later ones have 112."], "first_starts_that_became_something_else_on_PET-MAD": {"cyclo[CH2CH2CH]*": 1}, "formation_energy_eV": {"reaction": "3 CH4(g) → CH2CHCH2* + 3.5 H2(g)", "rev-vdW-DF2": 2.07, "r²SCAN+rVV10": 2.3, "optB88-vdW": 1.95, "RPBE": 2.97, "range": "1.02 eV, 44% of their mean size (0.35 eV without RPBE)", "signs": "agree"}, "in_rev-vdW-DF2": {"bonded": "C to 1 Al (×3)", "bonds_to_the_slab_Å": {"C1–Al(s)": [2.0], "C4–Al(s)": [2.04], "C6–Al(s)": [2.01]}, "own_bonds_Å": {"C1–H2": 1.11, "C1–H3": 1.11, "C1–C4": 1.54, "C4–H5": 1.11, "C4–C6": 1.53, "C6–H7": 1.1, "C6–H8": 1.11}, "bader_charge_e": -1.97, "bader_charges_e": {"C1": -0.65, "H2": -0.04, "H3": -0.01, "C4": -0.58, "H5": -0.01, "C6": -0.64, "H7": -0.02, "H8": -0.02}, "work_function_eV": {"clean": 4.06, "with_it": 4.11}, "largest_move_of_a_slab_atom_Å": 0.52, "poses_and_their_eV_above_it_on_the_structures_mesh": [["C to 1 Al (×3)", 0.0], ["C to 1 Al (×3)", 0.09]], "structure_Å": "C1 0.00 0.00 1.96; H2 0.71 0.84 2.08; H3 0.18 -0.68 2.82; C4 -1.46 0.48 1.98; H5 -1.60 1.20 2.81; C6 -2.41 -0.71 2.12; H7 -3.42 -0.38 2.42; H8 -2.05 -1.41 2.90; Al(s) 0.54 -0.92 0.26; Al(s) -1.95 1.49 0.27; Al(s) -2.71 -1.68 0.38"}, "run_times": ["a search for a fragment's poses with the learned potential PET-MAD (96 atoms): 566 s on 16 vCPUs (AMD EPYC).", "relaxations with a learned potential, and not DFT (96 atoms): 15 s on one shared H100.", "rev-vdW-DF2 relaxation of a slab, 3 runs (88 to 96 atoms): 45 to 70 s each on 16 vCPUs (AMD EPYC).", "rev-vdW-DF2 single point on a slab, with a search for lower electronic states, 3 runs (88 to 96 atoms): 23 to 221 s each on 16 vCPUs (AMD EPYC).", "r²SCAN+rVV10 single point on a slab, with a search for lower electronic states, 2 runs (88 to 96 atoms): 96 to 113 s each on 16 vCPUs (AMD EPYC).", "optB88-vdW single point on a slab, with a search for lower electronic states, 2 runs (88 to 96 atoms): 29 to 65 s each on 16 vCPUs (AMD EPYC).", "RPBE single point on a slab, with a search for lower electronic states, 2 runs (88 to 96 atoms): 28 to 34 s each on 16 vCPUs (AMD EPYC).", "rev-vdW-DF2 force constants of an adsorbate by finite differences in the DFT code, 2 runs (96 atoms): 549 to 777 s each on 16 vCPUs (AMD EPYC)."]}